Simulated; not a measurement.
{"formula": "MnFeTi2O6", "space_group": "P1", "property": "magnetic ordering temperature, exchange couplings and magnons", "method": {"name": "r²SCAN+U (U = 1.7 eV on Mn, 2.5 eV on Fe and 1.4 eV on Ti) fit to collinear orders' energies, with a classical Monte Carlo", "program": "The DFT code and UppASD 6.0.2", "known_error": "On oxides and fluorides with a U it was mostly too low, and came within a quarter of the measured ordering temperature for 7 of 9 in our first test but only 1 of 11 in a second, where it gave 0.1 to 2 times the measured one, and it was far too high for a ferromagnetic iodide."}, "notes": ["The couplings are from the energies of collinear orders, with the relaxed crystal held. 28 runs were made, in cells of up to 20 atoms. The k-meshes have 48 to 100 points.", "The Curie–Weiss temperature is much rougher than an ordering temperature, and can have the wrong sign where couplings compete.", "A coupling's neighbours are the number of such pairs that an atom of its first site has, on average.", "With a U the couplings and magnons may still be too strong. Classical spins order too low, which can hide that in the temperature.", "The remaining notes are on the crystal's structure and ground state.", "In our tests on oxides, the gap in r²SCAN with a U missed measured ones by 0.5 eV on average, and was about as often too wide as too narrow.", "r²SCAN+U can choose the wrong magnetic order, or give one to a crystal that really has none."], "caution": "Some of these results are doubtful; see the notes after them.", "structure": {"cell": {"a": 5.111, "b": 5.114, "c": 5.552, "alpha": 91.15, "beta": 116.32, "gamma": 119.56}, "sites": [["Mn", "1a", 0, 0, 0], ["Fe", "1a", 0.4272, 0.7105, 0.1435], ["Ti", "1a", 0.0097, 0.5025, 0.5165], ["Ti", "1a", 0.425, 0.2095, 0.6349], ["O", "1a", 0.214, 0.7911, 0.3442], ["O", "1a", 0.2371, 0.9198, 0.8094], ["O", "1a", 0.4953, 0.5729, 0.8197], ["O", "1a", 0.5533, 0.4064, 0.348], ["O", "1a", 0.8862, 0.3109, 0.808], ["O", "1a", 0.9438, 0.1364, 0.3464]], "relaxed_in": "r²SCAN+U (U = 1.7 eV on Mn, 2.5 eV on Fe and 1.4 eV on Ti)", "starting_structure": "a calculated one from the Materials Project"}, "values": {"neel_temperature_K": 27, "mean_field_temperature_K": 72, "curie_weiss_temperature_K": -35, "model_keeps_the_order": true, "magnon_bandwidth_meV": 11, "fastest_magnon_speed_km_per_s": 2.5, "mean_spins_with_what_they_induce_μB": {"Mn": 5.0, "Fe": 4.0}, "chief_couplings": [{"pair": "Mn–Fe", "distance_Å": 3.02, "neighbours": 1, "spins": "parallel", "J_meV": 4.8}, {"pair": "Mn–Fe", "distance_Å": 3.04, "neighbours": 2, "spins": "opposed", "J_meV": -6.44}, {"pair": "Mn–Mn", "distance_Å": 5.11, "neighbours": 2, "spins": "opposed", "J_meV": -1.0}]}, "ground_state": {"method": "r²SCAN+U", "program": "dft", "energy_above_hull_meV_per_atom": 0, "magnetic_order": "antiferromagnetic"}, "notes_on_the_results": {"notes": ["They are fitted to E = −Σ J e·e over pairs of unit vectors, so a positive J favours parallel spins. There are 7 couplings, out to 5.1 Å, which take in those of longer bonds. Of the couplings, 3 are too small to tell from none, and taken as none. The fit misses the energies by 0.53 meV per spin, where those energies span 19 meV per spin. So large a misfit could hide weak couplings that matter, so the results are rough.", "All of one atom's couplings add up to: Mn +19.7, Fe +17.7 meV. In such a sum each counts as positive where it favours this order. In the model, parallel spins lie 14 meV per spin above this order, with the structure held.", "In the model this order is stable against every small turn, so no spiral, canting or other order lies lower.", "In one direction its order has next to no stiffness, since its layers or chains are hardly coupled or since couplings cancel, and a lone layer or chain of such spins never quite orders. So the Monte Carlo's figure is only an estimate: the temperature at which the order spreads across the finite sample that was simulated, or across one of its layers. Whether and where the real crystal orders would depend on its anisotropy and on quantum fluctuations, which are left out.", "The magnons are from linear spin-wave theory without anisotropy. The long waves' speed in the slowest direction couldn't be settled.", "With the same couplings, quantum spins that all had one S would have mean-field and Curie–Weiss temperatures (S + 1)/S times as large as these classical ones. But the model's moments differ in size, and if the real spins do too, no such factor holds."]}, "run_times": {"this_property": ["r²SCAN+U single point, 26 runs (20 atoms, spin-polarised): from 15 s to 35 s (both of those: 48 k-points) on 16 vCPUs (AMD EPYC), summing to 9.7 min.", "r²SCAN+U single point, 2 runs (10 atoms, 100 k-points, spin-polarised): 25 to 26 s each on 4 vCPUs (AMD EPYC).", "UppASD, classical Heisenberg Monte Carlo temperature scan with the model's ground state and spin waves (4 spins and 8 couplings per cell, supercells of some thousands of spins): 25 s on 16 vCPUs (AMD EPYC).", "Together these used 2.8 vCPU-hours."]}}